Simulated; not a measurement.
{"formula": "HfZr3C3N", "space_group": "R3m", "property": "relaxed structure and formation energy", "method": {"name": "r²SCAN", "program": "dft", "known_error": "On alloys and other crystals with few anions or none in our tests, it missed measured formation enthalpies by 0.05 eV per atom and volumes by 1.5% on average. Its competing phases and elements may have used one too. Put on one zero, their energies agreed within 0.13 meV per atom in nine of ten, but about one magnetic run in fifty ended in another state."}, "notes": ["A learned potential took the relaxation's first steps, and DFT finished it. No distortion of lower symmetry was looked for, except any that an order of spins or orbitals brings, so the crystal may be unstable against one.", "The values with spin–orbit coupling rest on a further run, with no atom moved. All the others leave it out.", "The hull is built from a list of measured and predicted phases of these elements, in the same method. Most of those were relaxed by a learned potential and then loosely by DFT, which in a few left the potential's cell as it was.", "In our tests the cohesive energies of 22 transition metals missed by 0.4 eV per atom on average, and a compound carries its elements' errors in proportion.", "The states at the Fermi level are averaged over about 0.1 eV.", "A label such as Zr1 counts that element's sites, in the structure's order.", "Our list of phases has no other structure of this formula, so none was compared."], "values": {"formation_energy_eV_per_atom": -1.296, "energy_above_hull_meV_per_atom": 6, "cohesive_energy_eV_per_atom": 7.68, "band_gap_eV": 0.0, "states_at_fermi_level_per_eV_per_atom": 0.14, "unenhanced_sommerfeld_coefficient_mJ_per_K2_per_mol_of_atoms": 0.34, "density_g_per_cm3": 8.21, "volume_Å3_per_atom": 12.7, "magnetic_order": "none", "formation_energy_with_spin_orbit_eV_per_atom": -1.297, "band_gap_with_spin_orbit_eV": 0.0, "states_at_fermi_level_with_spin_orbit_per_eV_per_atom": 0.14, "dimensions_of_bonding": 3, "is_polar": true, "nearest_neighbours_Å": {"Zr–C": 2.29, "Hf–C": 2.31, "Zr–N": 2.35}, "neighbours": {"Hf": "6 C (3 at 2.31 and 3 at 2.36 Å), 6 Zr (3 at 3.26 and 3 at 3.27 Å) and 6 Hf at 3.30 Å [HfC₆ octahedron]", "Zr1": "3 C at 2.29 Å, 3 N at 2.35 Å, 3 Hf at 3.27 Å and 9 Zr (6 at 3.30 and 3 at 3.36 Å) [ZrC₃N₃ octahedron]", "Zr2": "3 C at 2.29 Å, 3 N at 2.36 Å and 12 Zr (3 at 3.29, 6 at 3.30 and 3 at 3.36 Å) [ZrC₃N₃ octahedron]", "Zr3": "6 C (3 at 2.34 and 3 at 2.38 Å), 3 Hf at 3.26 Å and 9 Zr (3 at 3.29 and 6 at 3.30 Å) [ZrC₆ octahedron]", "C1": "6 Zr (3 at 2.29 and 3 at 2.38 Å)", "C2": "3 Hf at 2.31 Å and 3 Zr at 2.34 Å", "C3": "3 Zr at 2.29 Å and 3 Hf at 2.36 Å", "N": "6 Zr (3 at 2.35 and 3 at 2.36 Å)"}, "lowest_mixture_of_other_formulas": [{"formula": "Zr4C3N", "space_group": "Pm-3m", "share_of_atoms": 0.5, "formation_energy_eV_per_atom": -1.285, "structure_is_from": "our own calculations"}, {"formula": "Hf6C5N", "space_group": "C2/m", "share_of_atoms": 0.25, "formation_energy_eV_per_atom": -1.268, "structure_is_from": "Alexandria"}, {"formula": "Zr3C2N", "space_group": "C2/c", "share_of_atoms": 0.25, "formation_energy_eV_per_atom": -1.371, "structure_is_from": "OQMD"}], "energy_above_that_mixture_meV_per_atom": 6}, "structure": {"cell": {"a": 3.302, "c": 32.278}, "sites": [["Hf", "3a", 0, 0, 0], ["Zr", "3a", 0, 0, 0.2509], ["Zr", "3a", 0, 0, 0.4986], ["Zr", "3a", 0, 0, 0.7487], ["C", "3a", 0, 0, 0.1262], ["C", "3a", 0, 0, 0.3735], ["C", "3a", 0, 0, 0.6236], ["N", "3a", 0, 0, 0.8749]], "relaxed_in": "r²SCAN", "before_relaxation": {"source": "a calculated one, made by putting other elements into a structure from the Materials Project or the Crystallography Open Database and relaxing it with the learned potential PET-OMat", "space_group": "R3m", "cell": {"a": 3.303, "c": 32.291}, "sites": [["Hf", "3a", 0, 0, 0], ["Zr", "3a", 0, 0, 0.2507], ["Zr", "3a", 0, 0, 0.4992], ["Zr", "3a", 0, 0, 0.7492], ["C", "3a", 0, 0, 0.1261], ["C", "3a", 0, 0, 0.3738], ["C", "3a", 0, 0, 0.624], ["N", "3a", 0, 0, 0.875]]}}, "notes_on_the_results": {"notes": ["Through its 6 C, Hf shares edges with 6 Hf and 6 Zr, and corners with 6 Zr. Through its 3 C and 3 N, Zr1 shares edges with 3 Hf and 9 Zr, and corners with 3 Hf and 3 Zr (Zr–N–Zr 180°). Through its 3 C and 3 N, Zr2 shares edges with 12 Zr, and corners with 6 Zr (Zr–C/N–Zr 177 to 180°). Through its 6 C, Zr3 shares edges with 3 Hf and 9 Zr, and corners with 3 Hf and 3 Zr (Zr–C–Zr 177°).", "The formation energy is relative to hcp Hf, ω-Zr (lower in r²SCAN than its usual form), graphite and N₂ molecules.", "No lower state came from starting with parallel spins."]}, "run_times": {"relaxation_and_ground_state": ["r²SCAN single point, 5 runs (8 atoms): from 10 s (432 k-points, light settings) to 22 s (1,024 k-points) on 4 vCPUs, summing to 75 s.", "r²SCAN relaxation (8 atoms, 432 k-points, 5 steps): 17 s on 4 vCPUs (AMD EPYC).", "r²SCAN single point with band energies (8 atoms, 432 k-points, bands at 208 k-points): 29 s on 4 vCPUs (Intel Xeon).", "r²SCAN single point with density of states (8 atoms, 196 k-points, 1,568-point k-mesh for the density of states): 17 s on 4 vCPUs (AMD EPYC).", "r²SCAN+SOC single point with density of states (8 atoms, 196 k-points, 1,568-point k-mesh for the density of states): 19 s on 16 vCPUs (AMD EPYC).", "Together these used 14 vCPU-minutes."]}}